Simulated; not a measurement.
{"formula": "Bi2Si3O9", "space_group": "P6_3/m", "property": "point defect", "of": {"defect": "C on O's site", "site": ["O", "12i", 0.0787, 0.6632, 0.6086]}, "method": {"name": "HSE06 supercell at one k-point, with the atoms held where r²SCAN left them after a search in PBEsol, and corrected for its size", "program": "VASP 6.6.1, with our DFT code for the band gap and the permittivities, and pydefect 0.10.1 for the correction", "known_error": "Only two deep acceptors' levels were checked, which were 0.06 and 0.13 eV deeper than measured."}, "notes": ["In such a compound of Bi, HSE06's gap may be too wide as well as too narrow, and the levels' depths err with it.", "The remaining notes are on the crystal's structure and ground state.", "With spin–orbit coupling a gap in r²SCAN is usually too narrow, so it needn't be nearer the real one than the gap without."], "caution": "Some of these results are doubtful; see the notes after them.", "structure": {"cell": {"a": 6.844, "c": 9.51}, "sites": [["Bi", "4f", "1/3", "2/3", 0.0252], ["Si", "6h", 0.2793, 0.0653, 0.25], ["O", "6h", 0.0565, 0.8102, 0.25], ["O", "12i", 0.0787, 0.6632, 0.6086]], "relaxed_in": "r²SCAN", "starting_structure": "a calculated one from the Materials Project"}, "values": {"host_band_gap_eV": 5.09, "stable_charges": null, "transition_levels": [{"charges": "+4/+1", "above_valence_band_eV": null, "below_conduction_band_eV": null}, {"charges": "+1/-1", "above_valence_band_eV": 2.5, "below_conduction_band_eV": 2.58}, {"charges": "-1/-2", "above_valence_band_eV": 3.54, "below_conduction_band_eV": 1.54}]}, "ground_state": {"method": "r²SCAN", "program": "our DFT code", "energy_above_hull_meV_per_atom": 3, "magnetic_order": "none"}, "notes_on_the_results": {"notes": ["Charges from +4 to −2 were calculated, in a supercell of 84 atoms whose images lie 9.5 Å apart. There, at one mean-value k-point, away from Γ, VASP relaxed 26 defect structures with PBEsol, and then, with r²SCAN, the best at each charge that the defect held. A relaxation stops, often at its first step in the second functional, once it is predicted to gain under 4 meV more in the first or 8 meV in the second, and that gain is counted. One that runs out of steps may have up to 50 meV left. The size correction (after Kumagai and Oba) uses a static permittivity of 7.3 to 11.1 by axis. Of two sites it is on the one that is lowest at a charge of −2, by 0.34 eV in PBEsol. Its other charges were started only there, and on another site its levels may differ.", "VASP then ran HSE06 on seven of the defect's structures and on the perfect cell, with the atoms held. Those are the states that were stable in r²SCAN or might become so, and the hybrid hasn't tested any other charge. The valence-band top is the perfect cell's highest level, moved by r²SCAN's step from its k-point to the true top, and the gap of 5.1 eV is HSE06's by our DFT code. These values leave out spin–orbit coupling, which narrows the ground state's gap by 0.31 eV.", "The study in r²SCAN has these doubts. The closed shell at a charge of +2 came out unstable beside a stable open one, from whose structure it wasn't started. So a lower form or spin of it may have been missed, and its energy and levels aren't settled. The hybrid ran only on its structures, so a level beside a charge of +2 isn't settled here either.", "As the Fermi level rises through the gap, the defect's charge seems to go from +4 to +1, then −1, then −2. (+4/+1) isn't settled, and came out 1.13 eV above the valence-band top and 3.95 eV below the conduction-band bottom. It takes more than one electron at once (negative U), and there the charge +3 lies 0.10 eV higher and +2 lies 0.17 eV higher. (+1/−1) lies 2.50 eV above the valence-band top and 2.58 eV below the conduction-band bottom. It takes more than one electron at once (negative U), and there the charge 0 lies 0.12 eV higher. (−1/−2) lies 3.54 eV above the valence-band top and 1.54 eV below the conduction-band bottom.", "Counting from the valence-band top, the study from r²SCAN's energies, in the same gap, has (+4/+1) at 1.09 eV; (+1/0) at 2.41 eV; (0/−1) at 2.43 eV; (−1/−2) at 3.61 eV. Not all of that study's levels are settled.", "At a charge of −2, it has 1 Si at 1.74 Å and 2 Bi at 2.11 to 2.20 Å, where O had 1 Si at 1.61 Å and 1 Bi at 2.15 Å. At a charge of −1, with one unpaired electron and 75% of the atoms' spin on one C, it has 1 Si at 1.78 Å and 2 Bi at 2.20 to 2.34 Å, where O had 1 Si at 1.61 Å and 1 Bi at 2.15 Å. At a charge of +1, with one unpaired electron and 62% of the atoms' spin on one C, it has 1 O at 1.39 Å and 1 Bi at 2.23 Å, where O had 1 Si at 1.61 Å and 1 Bi at 2.15 Å (of which 1 Si is now 1.85 Å away), and lies 0.7 Å off the site, and one O atom has moved 1.1 Å towards the defect's site. At a charge of +4, it has 1 O at 1.17 Å, where O had 1 Si at 1.61 Å and 1 Bi at 2.15 Å (of which 1 Bi is now 3.69 Å away and 1 Si is now 2.70 Å away), and lies 1.2 Å off the site, and one Si atom has moved 1.8 Å off its site.", "At a charge of +4, HSE06 leaves a force of 1.1 eV/Å, net of any in the perfect cell, on an atom, so that state might gain up to some tenths of an eV by relaxing.", "No charge more positive than +4 was calculated, though it may reach one, so a level may be missing. Only the nearest neighbours are listed, so longer bonds may be left out.", "The remaining notes are on the crystal's structure and ground state.", "Without spin–orbit coupling, a wide gap in r²SCAN of an oxide of Bi is typically within about 10% of the measured edge of absorption."]}, "run_times": {"this_property": ["Our DFT code, r²SCAN single point (28 atoms, 48 k-points): 11 s on 4 vCPUs (AMD EPYC).", "Our DFT code, r²SCAN single point (28 atoms, 144 k-points): 8 s on 16 vCPUs (AMD EPYC).", "Our DFT code, HSE06 single point (28 atoms, 18 k-points): 41 s on 16 vCPUs (AMD EPYC).", "Our DFT code, r²SCAN single point with band energies (28 atoms, 75 k-points, bands at 4 k-points): 20 s on 4 vCPUs (AMD EPYC).", "Our DFT code, r²SCAN DFPT Γ-point phonons, permittivity and Born charges with their ground state (28 atoms, 48 k-points, further k-points of its own for the field's response): 85 s on 16 vCPUs (Intel Xeon).", "pydefect, finite-size charge corrections, 33 runs: 2 to 3 s each on 4 vCPUs, summing to 84 s.", "Its runs, timed or not, include those on the perfect crystal, and the semilocal search for the defect's structures."]}}